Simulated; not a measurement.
{"series": "Ce on Sn in Zn₂SnO₄", "what_changes": "the dopant's concentration, and with it the shape of its ordered array", "about": "These values are gathered from the members' own records, and the series may have further members that aren't given here. A pair of members is compared in the methods that have both. The methods disagree on it if two put it in opposite orders, each by more than any stated margin, and it's otherwise too close to tell if one is within that margin. Signs are counted likewise. A percentage is null where the mean size is within the margin. Agreement between methods doesn't show that they're right.", "quantities": [{"quantity": "free electrons for each dopant, with holes negative", "methods_and_checks": ["Plane-wave PAW calculations in VASP 6.6.1 (our patched build) of ordered supercells with the undoped lattice, on r²SCAN's structures (with rVV10 in a layered host), with no spin–orbit coupling. Our own script unfolds their bands onto the host's."], "members": [{"member": "6.25% of the Sn sites (7.7×10²⁰ cm⁻³)", "note": "In TASK and LAK other states lie between the host's edges, so the cell's own gap is narrower.", "r²SCAN": 0.0, "TASK": 0.0, "LAK": 0.0}, {"member": "12.5% of the Sn sites (1.5×10²¹ cm⁻³)", "note": "In TASK and LAK other states lie between the host's edges, so the cell's own gap is narrower.", "HSE06": 0.0, "r²SCAN": 0.0, "TASK": 0.0, "LAK": 0.0}, {"member": "25% of the Sn sites (3.1×10²¹ cm⁻³)", "note": "In HSE06, r²SCAN, TASK and LAK other states lie between the host's edges, so the cell's own gap is narrower.", "HSE06": 0.0, "r²SCAN": 0.0, "TASK": 0.0, "LAK": 0.0}], "agreement": {"margin": 0.15, "all methods": {"on_each_member's_sign": {"agree": 0, "disagree": 0, "too_close_to_tell": 3}, "on_each_pair's_order": {"agree": 0, "disagree": 0, "too_close_to_tell": 3}}, "TASK against r²SCAN": {"on_each_member's_sign": {"agree": 0, "disagree": 0, "too_close_to_tell": 3}, "on_each_pair's_order": {"agree": 0, "disagree": 0, "too_close_to_tell": 3}, "mean_difference": 0.0, "mean_absolute_difference_as_percent_of_the_mean_size": null, "mean_absolute_difference_in_changes_between_members_as_percent_of_their_mean_size": null}, "LAK against r²SCAN": {"on_each_member's_sign": {"agree": 0, "disagree": 0, "too_close_to_tell": 3}, "on_each_pair's_order": {"agree": 0, "disagree": 0, "too_close_to_tell": 3}, "mean_difference": 0.0, "mean_absolute_difference_as_percent_of_the_mean_size": null, "mean_absolute_difference_in_changes_between_members_as_percent_of_their_mean_size": null}, "HSE06 against r²SCAN": {"on_each_member's_sign": {"agree": 0, "disagree": 0, "too_close_to_tell": 2}, "on_each_pair's_order": {"agree": 0, "disagree": 0, "too_close_to_tell": 1}, "mean_difference": 0.0, "mean_absolute_difference_as_percent_of_the_mean_size": null, "mean_absolute_difference_in_changes_between_members_as_percent_of_their_mean_size": null}}}, {"quantity": "the gap between the cell's own filled and empty bands, at the undoped lattice, in eV", "methods_and_checks": ["Plane-wave PAW calculations in VASP 6.6.1 (our patched build) of ordered supercells with the undoped lattice, on r²SCAN's structures (with rVV10 in a layered host), with no spin–orbit coupling. Our own script unfolds their bands onto the host's. It's over the k-points that were run, and counts the dopant's own bands. It's negative where they overlap, and isn't given where the carriers are clearly free or a band is partly filled."], "members": [{"member": "6.25% of the Sn sites (7.7×10²⁰ cm⁻³)", "note": "In TASK and LAK other states lie between the host's edges, so the cell's own gap is narrower.", "r²SCAN": 2.08, "TASK": 2.405, "LAK": 2.265}, {"member": "12.5% of the Sn sites (1.5×10²¹ cm⁻³)", "note": "In TASK and LAK other states lie between the host's edges, so the cell's own gap is narrower.", "HSE06": 3.381, "r²SCAN": 2.173, "TASK": 2.388, "LAK": 2.251}, {"member": "25% of the Sn sites (3.1×10²¹ cm⁻³)", "note": "In HSE06, r²SCAN, TASK and LAK other states lie between the host's edges, so the cell's own gap is narrower.", "HSE06": 3.494, "r²SCAN": 2.216, "TASK": 2.406, "LAK": 2.271}], "agreement": {"margin": 0.01, "all methods": {"on_each_member's_sign": {"agree": 3, "disagree": 0}, "on_each_pair's_order": {"agree": 1, "disagree": 1, "too_close_to_tell": 1}}, "TASK against r²SCAN": {"on_each_member's_sign": {"agree": 3, "disagree": 0}, "on_each_pair's_order": {"agree": 1, "disagree": 1, "too_close_to_tell": 1}, "mean_difference": 0.243, "mean_absolute_difference_as_percent_of_the_mean_size": 11.3, "mean_absolute_difference_in_changes_between_members_as_percent_of_their_mean_size": 99.3}, "LAK against r²SCAN": {"on_each_member's_sign": {"agree": 3, "disagree": 0}, "on_each_pair's_order": {"agree": 1, "disagree": 1, "too_close_to_tell": 1}, "mean_difference": 0.106, "mean_absolute_difference_as_percent_of_the_mean_size": 4.9, "mean_absolute_difference_in_changes_between_members_as_percent_of_their_mean_size": 95.6}, "HSE06 against r²SCAN": {"on_each_member's_sign": {"agree": 2, "disagree": 0}, "on_each_pair's_order": {"agree": 1, "disagree": 0}, "mean_difference": 1.24, "mean_absolute_difference_as_percent_of_the_mean_size": 56.6, "mean_absolute_difference_in_changes_between_members_as_percent_of_their_mean_size": 162.8}}}, {"quantity": "the change in the gap between the host's band edges, at the undoped lattice, in eV", "methods_and_checks": ["Plane-wave PAW calculations in VASP 6.6.1 (our patched build) of ordered supercells with the undoped lattice, on r²SCAN's structures (with rVV10 in a layered host), with no spin–orbit coupling. Our own script unfolds their bands onto the host's. None of these functionals has the carriers' dynamical screening, which narrows a real doped crystal's gap, and only the hybrid has part of their exchange. The gap's narrowing by carriers missed our check: for Si in β-Ga₂O₃ and Zn in GaAs, HSE06 gave only about 12% of that inferred from measurements, and the meta-GGAs about 5%. It missed our check on the differences between one host's dopants. The array's shape matters. For 147 dopants in two shapes of cell, scaled to one concentration, r²SCAN's change of gap differed by a median of 0.012 eV (28% of it), and for one in ten by over 0.04 eV, or more than its own size. The edges are the host's own, at 0.56 of the way from Γ to Z and at Γ, and each is the mean of any states that the dopant splits, at one k-point of the cell. Its own states, a split-off one or another valley may lie further into the gap."], "members": [{"member": "6.25% of the Sn sites (7.7×10²⁰ cm⁻³)", "note": "In TASK and LAK other states lie between the host's edges, so the cell's own gap is narrower.", "r²SCAN": 0.099, "TASK": 0.096, "LAK": 0.098}, {"member": "12.5% of the Sn sites (1.5×10²¹ cm⁻³)", "note": "In TASK and LAK other states lie between the host's edges, so the cell's own gap is narrower.", "HSE06": 0.191, "r²SCAN": 0.203, "TASK": 0.19, "LAK": 0.201}, {"member": "25% of the Sn sites (3.1×10²¹ cm⁻³)", "note": "In HSE06, r²SCAN, TASK and LAK other states lie between the host's edges, so the cell's own gap is narrower.", "HSE06": 0.32, "r²SCAN": 0.337, "TASK": 0.304, "LAK": 0.33}], "agreement": {"margin": 0.01, "all methods": {"on_each_member's_sign": {"agree": 3, "disagree": 0}, "on_each_pair's_order": {"agree": 3, "disagree": 0}}, "TASK against r²SCAN": {"on_each_member's_sign": {"agree": 3, "disagree": 0}, "on_each_pair's_order": {"agree": 3, "disagree": 0}, "mean_difference": -0.0163, "mean_absolute_difference_as_percent_of_the_mean_size": 7.7, "mean_absolute_difference_in_changes_between_members_as_percent_of_their_mean_size": 12.6}, "LAK against r²SCAN": {"on_each_member's_sign": {"agree": 3, "disagree": 0}, "on_each_pair's_order": {"agree": 3, "disagree": 0}, "mean_difference": -0.00333, "mean_absolute_difference_as_percent_of_the_mean_size": 1.6, "mean_absolute_difference_in_changes_between_members_as_percent_of_their_mean_size": 2.5}, "HSE06 against r²SCAN": {"on_each_member's_sign": {"agree": 2, "disagree": 0}, "on_each_pair's_order": {"agree": 1, "disagree": 0}, "mean_difference": -0.0145, "mean_absolute_difference_as_percent_of_the_mean_size": 5.4, "mean_absolute_difference_in_changes_between_members_as_percent_of_their_mean_size": 3.7}}}, {"quantity": "the change in the gap once the lattice is free, in eV", "methods_and_checks": ["Plane-wave PAW calculations in VASP 6.6.1 (our patched build) of ordered supercells with the undoped lattice, on r²SCAN's structures (with rVV10 in a layered host), with no spin–orbit coupling. Our own script unfolds their bands onto the host's. None of these functionals has the carriers' dynamical screening, which narrows a real doped crystal's gap, and only the hybrid has part of their exchange. The gap's narrowing by carriers missed our check: for Si in β-Ga₂O₃ and Zn in GaAs, HSE06 gave only about 12% of that inferred from measurements, and the meta-GGAs about 5%. It missed our check on the differences between one host's dopants. The array's shape matters. For 147 dopants in two shapes of cell, scaled to one concentration, r²SCAN's change of gap differed by a median of 0.012 eV (28% of it), and for one in ten by over 0.04 eV, or more than its own size. The edges are the host's own, at 0.56 of the way from Γ to Z and at Γ, and each is the mean of any states that the dopant splits, at one k-point of the cell. Its own states, a split-off one or another valley may lie further into the gap. To that is added the undoped host's change of gap, in r²SCAN, under the strain that would free the doped cell."], "members": [{"member": "6.25% of the Sn sites (7.7×10²⁰ cm⁻³)", "note": "In TASK and LAK other states lie between the host's edges, so the cell's own gap is narrower.", "r²SCAN": 0.073, "TASK": 0.07, "LAK": 0.072}, {"member": "12.5% of the Sn sites (1.5×10²¹ cm⁻³)", "note": "In TASK and LAK other states lie between the host's edges, so the cell's own gap is narrower.", "HSE06": 0.139, "r²SCAN": 0.151, "TASK": 0.138, "LAK": 0.149}, {"member": "25% of the Sn sites (3.1×10²¹ cm⁻³)", "note": "In HSE06, r²SCAN, TASK and LAK other states lie between the host's edges, so the cell's own gap is narrower.", "HSE06": 0.217, "r²SCAN": 0.234, "TASK": 0.201, "LAK": 0.227}], "agreement": {"margin": 0.01, "all methods": {"on_each_member's_sign": {"agree": 3, "disagree": 0}, "on_each_pair's_order": {"agree": 3, "disagree": 0}}, "TASK against r²SCAN": {"on_each_member's_sign": {"agree": 3, "disagree": 0}, "on_each_pair's_order": {"agree": 3, "disagree": 0}, "mean_difference": -0.0163, "mean_absolute_difference_as_percent_of_the_mean_size": 10.7, "mean_absolute_difference_in_changes_between_members_as_percent_of_their_mean_size": 18.6}, "LAK against r²SCAN": {"on_each_member's_sign": {"agree": 3, "disagree": 0}, "on_each_pair's_order": {"agree": 3, "disagree": 0}, "mean_difference": -0.00333, "mean_absolute_difference_as_percent_of_the_mean_size": 2.2, "mean_absolute_difference_in_changes_between_members_as_percent_of_their_mean_size": 3.7}, "HSE06 against r²SCAN": {"on_each_member's_sign": {"agree": 2, "disagree": 0}, "on_each_pair's_order": {"agree": 1, "disagree": 0}, "mean_difference": -0.0145, "mean_absolute_difference_as_percent_of_the_mean_size": 7.5, "mean_absolute_difference_in_changes_between_members_as_percent_of_their_mean_size": 6.0}}}, {"quantity": "the lattice's mean linear strain over the dopants' density, in Å³", "methods_and_checks": ["r²SCAN in VASP 6.6.1 (our patched build): the stress of an ordered supercell, relaxed at the undoped lattice, over the host's stiffness. Against measured lattices, for 17 dopants in Si, Ge, diamond, GaAs, GaSb and two oxides, the median error in the strain over the dopants' density was 0.25 Å³, or 9%, with every sign right, which passed our check. In those oxides, Nb's in SrTiO₃ was 1% too large, and Sn's in In₂O₃ 37% too small. It has no layered host."], "members": [{"member": "6.25% of the Sn sites (7.7×10²⁰ cm⁻³)", "note": "In TASK and LAK other states lie between the host's edges, so the cell's own gap is narrower.", "r²SCAN": 2.63}, {"member": "12.5% of the Sn sites (1.5×10²¹ cm⁻³)", "note": "In TASK and LAK other states lie between the host's edges, so the cell's own gap is narrower.", "r²SCAN": 2.62}, {"member": "25% of the Sn sites (3.1×10²¹ cm⁻³)", "note": "In HSE06, r²SCAN, TASK and LAK other states lie between the host's edges, so the cell's own gap is narrower.", "r²SCAN": 2.69}]}]}